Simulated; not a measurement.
{"formula": "Mg14CoVO16", "space_group": "Pmmm", "property": "Bader charges", "method": {"name": "r²SCAN+U (U = 2.3 eV on Co and 1 eV on V), with Bader's analysis of the density", "program": "our DFT code", "known_error": "In our tests on over 100 crystals, our DFT code's and VASP's mean charges of an element differed by 0.01 e in the median, and by about 0.3 e at most, in perchlorates, where our DFT code's match a calculation with all the electrons."}, "notes": ["Sites are numbered by element in the order of the structure's list, and are given only where an element's atoms differ by 0.05 e or more.", "A Bader charge is not an oxidation state: in a salt it's usually smaller, and in an alloy it also counts how the atoms share the space.", "Our own script averages the atoms' charges, and gives any maximum of the density on a bond between two like atoms of a non-metal or metalloid to those atoms.", "The remaining notes are on the crystal's structure and ground state.", "In our tests on oxides, the gap in r²SCAN with a U missed measured ones by 0.5 eV on average, and was about as often too wide as too narrow.", "r²SCAN+U can choose the wrong magnetic order, or give one to a crystal that really has none."], "caution": "The crystal's structure or ground state is in some doubt; see the notes after the results.", "structure": {"cell": {"a": 4.22, "b": 8.439, "c": 8.43}, "sites": [["Mg", "1a", 0, 0, 0], ["Mg", "1c", 0, 0, 0.5], ["Mg", "2o", 0.5, 0.2503, 0], ["Mg", "2p", 0.5, 0.2492, 0.5], ["Mg", "2s", 0.5, 0, 0.2498], ["Mg", "2t", 0.5, 0.5, 0.2487], ["Mg", "4u", 0, 0.2495, 0.2491], ["Co", "1e", 0, 0.5, 0], ["V", "1g", 0, 0.5, 0.5], ["O", "1b", 0.5, 0, 0], ["O", "1d", 0.5, 0, 0.5], ["O", "1f", 0.5, 0.5, 0], ["O", "1h", 0.5, 0.5, 0.5], ["O", "2m", 0, 0.2456, 0], ["O", "2n", 0, 0.2454, 0.5], ["O", "2q", 0, 0, 0.2499], ["O", "2r", 0, 0.5, 0.2478], ["O", "4v", 0.5, 0.2508, 0.25]], "relaxed_in": "r²SCAN+U (U = 2.3 eV on Co and 1 eV on V)", "starting_structure": "a calculated one from the Materials Project"}, "values": {"mean_charges_e": {"Mg": 1.74, "Co": 1.31, "V": 1.46, "O": -1.7}, "charges_of_unlike_sites_e": {"O1": -1.74, "O2": -1.74, "O3": -1.61, "O4": -1.65, "O5": -1.68, "O6": -1.7, "O7": -1.74, "O8": -1.63, "O9": -1.74}, "mean_basin_volumes_Å3": {"Mg": 4.5, "Co": 8.8, "V": 9.3, "O": 13.7}}, "ground_state": {"method": "r²SCAN+U", "program": "our DFT code", "energy_above_hull_meV_per_atom": 36, "magnetic_order": "antiferromagnetic"}, "notes_on_the_results": {"notes": ["The remaining notes are on the crystal's structure and ground state.", "The lowest calculated mixture of competing phases rests on the fitted energy of Co, with which that metal's compounds are usually off by 0.1 eV for each of its atoms, and seldom by over 0.3. Alloys and other metal-rich compounds of Co are left out in r²SCAN+U, and one of them might lower the mixture."]}, "run_times": {"this_property": ["Our DFT code, r²SCAN+U single point with Bader charges (64 atoms, 90 k-points, spin-polarised): 9.1 min on 16 vCPUs (AMD EPYC)."]}}